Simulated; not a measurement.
{"film": "amorphous Ga–Zn oxide (Ga:Zn = 2:1)", "defect": "one H in an oxygen vacancy", "method": "Plane-wave PAW DFT in VASP 6.6.1, with the potentials In_d, Ga_d_GW, Zn, O and H, at 450 eV, in a periodic amorphous cell of about 72 metal atoms, made self-consistent at the one k-point (¼, ¼, ¼). Each run begins with a rough one in PBEsol, which in a charged cell gives a BRMIX warning, as it starts from neutral atoms. Every run is a single point at a structure that r²SCAN relaxed in our DFT code, in a cell that a learned potential had quenched. A defect's structure is a minimum from a search about one site. It needn't be the lowest there, nor its charge the stable one. The cell has one defect for about 100 O, and a uniform background cancels any charge. Its O are matched to the perfect film's by the least movement, which also names any vacant site, and a distance from the defect is from the nearest of that site and its H. r²SCAN and LAK are meta-GGAs, and HSE06 is a screened hybrid. A quadrupole coupling, as NMR sees it, is C_Q = eQV_zz/h, where V_zz is the largest principal value in size of the electric field gradient at the nucleus, with the atoms at rest and no spin. η is that tensor's asymmetry, from 0 to 1, and near 1 the sign of C_Q means little. Q is 2.85783 for ²H, −25.58 for ¹⁷O, 772 for ¹¹⁵In, 107 for ⁷¹Ga and 122 for ⁶⁷Zn, in mb (Pyykkö, Mol. Phys. 116, 1328, 2018), the last good to 8%. The cores are frozen, so their polarisation is left out. The atoms described are any H, any hydroxyl's O, the nearest metal to any H on metal and, where electrons are trapped, the nearby metal or pair of metals whose spheres gain most s electrons in r²SCAN. Beside an H, those must also match the metals that hold the electrons in our DFT code. If that leaves no O or no metal, the most changed one is added, which is that within 4 Å whose 1s level the defect moves most, up or down. In, Ga and Zn count as bonded to O within 2.65, 2.35 and 2.5 Å, and to H within 2.45, 2.2 and 2.25, and H to O within 1.3.", "film's_making": "The film is modelled by 8 cubic, periodic and stoichiometric cells of 168 atoms, with no surface and no hydrogen of their own. A learned potential cooled each from a melt, at 10 K/ps from 1,900 to 700 K, at no pressure. r²SCAN relaxed the cells to zero pressure, though a cube keeps a shear stress of about 1 GPa, and aged them: it put a vacancy (neutral, and +2) or a proton at each O, or a hydride beside each metal atom, relaxed, undid that and relaxed again, and kept any form that was over 0.04 eV lower with no O–O or metal–metal bond. A wider search can still find lower ones. A sputtered or ALD film isn't made so, and its structure may differ.", "known_errors": "Against PySCF's r²SCAN with all electrons in 11 small molecules, the gradients at In, Ga and Zn were on average 10 to 12% too small with the usual potentials, and 2 to 4% with semicore ones, which free the next s and p shells. With either they were about 4% too small at O, and 3% too large at H. In four cells of amorphous InGaZnO₄, semicore potentials raised In's by 10%, Ga's by 9% and Zn's by 4%. No value here is corrected for that. In five defects' cells with the usual potentials, a cutoff of 600 eV or four k-points moved an element's in r²SCAN by under 1% on average. No larger cell was tried, and no second code has repeated a film.", "lab_check": "Against seven measured couplings of Zn, Ga and O in crystalline oxides and hydroxides, r²SCAN's median miss was 20%, which misses our bar of 15%, LAK's 20% and HSE06's 18%. r²SCAN's were 20 to 26% too small at three Ga, 43% at the one Zn, and up to 17% too large at three O. With semicore potentials, which we tried afterwards, its median miss was 18%. We found none at In or H, or in a film.", "series": "Quadrupole couplings: single H atoms in oxygen vacancies in amorphous Ga–Zn oxide (Ga:Zn = 2:1)", "cell": {"name": "cell 2, site 156", "atoms_with_no_defect": "Ga48 Zn24 O96", "side_Å": 12.77, "film's_density_g/cm³": 5.08}, "charge": "+1", "hydrogen_is": "H on metal", "metals_about_the_vacant_site_in_the_perfect_film": "Ga3", "atoms_within_4_Å_of_the_defect_or_described_below,_by_their_numbers_in_this_cell,_xyz_in_Å": "the vacant site: 0.32 -0.22 -0.36; H 167: 0.00 0.00 0.00; Ga 5: 1.28 -0.71 1.03; Ga 37: -1.57 -0.70 -0.50; O 150: 2.34 -0.54 -0.96; O 152: -0.41 -2.18 -1.14; Ga 38: 1.19 -1.67 -1.95; O 139: -0.11 -1.25 2.16; O 96: -2.55 0.35 0.75; O 79: -0.32 2.31 1.62; O 147: -2.12 0.10 -2.08; Zn 56: 0.44 2.93 -0.33; O 125: 2.21 0.65 1.95; O 76: 1.57 2.16 -1.87; O 130: 2.39 -2.15 1.04; Ga 44: -1.92 1.58 2.01; Ga 16: 2.99 0.97 -1.81; O 131: -1.45 2.78 -0.90; O 80: 1.15 -0.74 -3.51; O 100: -2.45 -2.36 0.42; Ga 39: -1.38 -2.54 2.00; Ga 12: 1.32 2.21 2.41; Ga 26: -1.95 1.92 -2.47; O 99: 2.03 3.17 0.89; Ga 2: -1.22 -3.80 -0.54; Zn 70: 4.00 -1.41 0.30; O 122: 2.25 -3.22 -2.08", "nuclei": [{"nucleus": "²H of atom 167", "is": "an H on metal", "neighbours_(and_how_many_O_each_metal_has)": "Ga at 1.79 Å (4 O), Ga at 1.79 Å (4 O); nearest O at 2.49 and 2.50 Å", "C_Q_MHz": {"r²SCAN": 0.053, "LAK": 0.055, "HSE06": 0.057}, "η": {"r²SCAN": 0.28, "LAK": 0.27, "HSE06": 0.29}}, {"nucleus": "¹⁷O of atom 152", "is": "the most changed O within 4 Å", "neighbours_(and_how_many_O_each_metal_has)": "Ga at 1.86 Å (4 O), Ga at 1.91 Å (5 O), Ga at 1.98 Å (4 O)", "from_the_defect_Å": 2.23, "in_the_perfect_film": "Ga at 1.85 Å (5 O), Ga at 1.94 Å (5 O), Ga at 1.97 Å (5 O)", "moved_from_there_Å": 0.34, "in_the_perfect_film_in_r²SCAN": {"C_Q_MHz": 5.13, "η": 0.55}, "C_Q_MHz": {"r²SCAN": 5.79, "LAK": 5.41, "HSE06": 6.0}, "η": {"r²SCAN": 0.52, "LAK": 0.53, "HSE06": 0.53}}, {"nucleus": "⁷¹Ga of atom 5", "is": "the nearest metal to an H on metal", "neighbours": "O at 1.82, 1.87, 1.88 and 2.26 Å; H at 1.79 Å; nearest metal Zn at 2.90 Å", "from_the_defect_Å": 1.76, "in_the_perfect_film": "O at 1.81, 1.84, 1.86 and 1.88 Å; nearest metal Zn at 2.99 Å", "moved_from_there_Å": 0.15, "in_the_perfect_film_in_r²SCAN": {"C_Q_MHz": -14.6, "η": 0.14}, "C_Q_MHz": {"r²SCAN": -17.1, "LAK": -17.2, "HSE06": -17.8}, "η": {"r²SCAN": 0.99, "LAK": 0.99, "HSE06": 0.99}}], "other_atoms_within_4_Å": {"columns": "the atom (and its neighbours), its distance from the defect in Å, C_Q in MHz in the perfect film in r²SCAN, the same here in r²SCAN, LAK and HSE06, and η here in r²SCAN", "rows": ["Ga 37 (4 O and 1 H, was 5 O) 1.79 13.7 18.1 18.0 19.0 0.33", "O 150 (Ga3Zn, was Ga2Zn) 2.13 3.84 3.86 3.67 3.98 0.98", "Ga 38 (4 O, was 5 O) 2.32 -10.0 -12.9 -12.9 -13.5 0.83", "O 139 (Ga2Zn) 2.50 5.12 5.50 5.16 5.67 0.76", "O 96 (Ga3) 2.68 6.08 5.95 5.61 6.13 0.34", "O 79 (Ga2Zn) 2.84 4.27 4.32 3.97 4.51 0.74", "O 147 (Ga2Zn) 2.97 5.73 5.92 5.52 6.09 0.55", "Zn 56 (5 O) 2.98 -15.4 -17.5 -17.9 -17.7 0.78", "O 125 (Ga3) 3.01 6.30 6.44 6.11 6.63 0.27", "O 76 (Ga2Zn) 3.08 5.00 4.68 4.39 4.86 0.26", "O 130 (GaZn2) 3.16 -3.93 -4.11 -3.91 -4.25 0.61", "Ga 44 (4 O) 3.20 16.3 18.3 18.2 19.1 0.29", "Ga 16 (4 O) 3.26 -14.9 13.3 13.3 13.7 0.88", "O 131 (Ga2Zn) 3.26 6.26 6.20 5.88 6.33 0.63", "O 80 (Ga3) 3.30 4.64 4.47 4.16 4.65 0.65", "O 100 (Ga4) 3.43 3.41 2.84 2.76 2.89 0.50", "Ga 39 (4 O) 3.52 19.0 19.8 19.9 20.5 0.26", "Ga 12 (4 O) 3.53 23.1 22.9 23.1 23.8 0.83", "Ga 26 (4 O) 3.69 11.4 -10.4 -10.5 -11.1 0.91", "O 99 (Ga2Zn2) 3.87 -2.50 -2.33 -2.23 -2.45 0.93", "Ga 2 (5 O) 3.91 -20.3 -17.9 -18.1 -18.8 0.53", "Zn 70 (4 O) 3.93 28.4 38.7 39.3 39.2 0.30", "O 122 (Ga3) 3.96 5.78 5.88 5.42 6.12 0.30"]}, "run_times": ["r²SCAN ground state, with core levels and field gradients, in VASP, 2 runs (168 atoms): 451 to 738 s each on 16 vCPUs (AMD EPYC, Intel Xeon).", "LAK ground state, with core levels and field gradients, in VASP (168 atoms): 356 s on 16 vCPUs (Intel Xeon).", "HSE06 ground state, with core levels and field gradients, in VASP (168 atoms): 3,492 s on 16 vCPUs (AMD EPYC)."]}